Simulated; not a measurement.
{"formula": "CaAg2SnSe4", "space_group": "Imma", "property": "electric field gradients and quadrupole couplings", "method": {"name": "r²SCAN", "program": "dft", "known_error": "In our tests on 74 crystals, 83 quadrupole couplings of various elements lay typically 10% from the measured ones, and within 25% four times in five, though small ones can be far off."}, "notes": ["The gradients are for atoms at rest. Vzz is the tensor's principal value of largest size. A coupling is the size of eQVzz/h, for the isotope's tabulated quadrupole moment Q (Stone, IAEA, INDC(NDS)-0833, 2021). A site's number counts its element's sites in the structure's order.", "Spin–orbit coupling is left out, which can move the gradients at and beside Sn. In our tests it moved some heavy elements' by next to nothing, and Bi's in Bi₂Se₃ by over half."], "caution": "Some of these results are doubtful; see the notes after them.", "structure": {"cell": {"a": 7.923, "b": 8.134, "c": 11.622}, "sites": [["Ag", "4a", 0, 0, 0], ["Ag", "4c", 0.25, 0.25, 0.25], ["Ca", "4b", 0, 0, 0.5], ["Sn", "4d", 0.25, 0.25, 0.75], ["Se", "8h", 0, 0.0028, 0.7505], ["Se", "8i", 0.2389, 0.25, 0.9876]], "relaxed_in": "r²SCAN", "starting_structure": "a calculated one from the Alexandria database"}, "values": {"sites": {"Ag1": {"Vzz_1e21_V_per_m2": 1.18, "asymmetry": 0.98}, "Ag2": {"Vzz_1e21_V_per_m2": 2.4, "asymmetry": 0.13}, "Ca": {"Vzz_1e21_V_per_m2": -0.45, "asymmetry": 0.76, "Vzz_axis": "at 60° to its shortest bond (to Se)", "isotope": "43Ca", "quadrupole_coupling_size_MHz": 0.442, "highest_NQR_line_MHz": 0.089}, "Sn": {"Vzz_1e21_V_per_m2": -5.21, "asymmetry": 0.01}, "Se1": {"Vzz_1e21_V_per_m2": -25.2, "asymmetry": 0.04}, "Se2": {"Vzz_1e21_V_per_m2": 22.4, "asymmetry": 0.29}}}, "ground_state": {"method": "r²SCAN", "program": "dft", "energy_above_hull_meV_per_atom": 86, "magnetic_order": "none"}, "notes_on_the_results": {"notes": ["At Ca, a coarser mesh of k-points changes the gradient by 7%.", "At Ag1, Ag2, Sn, Se1 and Se2, a coarser mesh of k-points may change the gradient by up to a quarter, or by 0.04 × 10²¹ V/m² where it is small.", "Where the asymmetry is near 1, Vzz's sign and axis say little."]}, "run_times": {"this_property": ["r²SCAN single point with electric field gradients, 2 runs (16 atoms): 33 s (288 k-points) and 54 s (8×8×8 k-mesh) on 16 vCPUs (Intel Xeon)."]}}